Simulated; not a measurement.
{"formula": "Zn2InSn2", "space_group": "P4/mbm", "property": "Mössbauer parameters", "of": {"nucleus": "119Sn"}, "method": {"name": "r²SCAN", "program": "dft", "known_error": "In our tests its isomer shifts missed 27 measured ones by 0.12 mm/s on average, and its splittings were typically a quarter off, and too large for tin(II)."}, "notes": ["The parameters are for atoms at rest. Velocities are for the γ ray of 23.87 keV. The splitting has the sign of eQVzz, for the excited level's tabulated quadrupole moment Q of −132 mb (Stone, IAEA, INDC(NDS)-0833, 2021).", "The isomer shift is against CaSnO₃ or SnO₂, from the density at the nucleus by a straight line that is fitted to the measured shifts of 27 sites. How well it ranks similar crystals hasn't been tested.", "Spin–orbit coupling is left out, which can move the gradients at and beside In and Sn. In our tests it moved some heavy elements' by next to nothing, and Bi's in Bi₂Se₃ by over half.", "The remaining notes are on the crystal's structure and ground state.", "r²SCAN puts grey tin, the reference for Sn, about 0.1 eV per atom too far below white tin, the metal (against the real difference in Mehl et al., arXiv:2010.07168). So a metal's formation energy can be about 0.1 eV too high for each Sn atom, as our fit to measured intermetallics also finds, with a wide scatter. That changes its energy above the hull only where elemental Sn is a competing phase."], "structure": {"cell": {"a": 7.332, "c": 4.105}, "sites": [["Zn", "4g", 0.1202, 0.6202, 0], ["In", "2a", 0, 0, 0], ["Sn", "4h", 0.3156, 0.8156, 0.5]], "relaxed_in": "r²SCAN", "starting_structure": "a calculated one from the Alexandria database"}, "values": {"sites": {"Sn": {"isomer_shift_mm_per_s": 2.79, "quadrupole_splitting_mm_per_s": -0.64, "Vzz_1e21_V_per_m2": 7.64, "asymmetry": 0.26, "Vzz_axis": "at right angles to c"}}}, "ground_state": {"method": "r²SCAN", "program": "dft", "energy_above_hull_meV_per_atom": 170, "magnetic_order": "none"}, "notes_on_the_results": {"notes": ["By Löwdin's projections, Sn's valence shell holds 1.75 s and 2.73 p electrons, of which the p orbital along the axis of Vzz holds 0.76 electrons, and the two across it 0.99 each on average. These counts move charge from anions to cations, so they compare only between sites with like neighbours, and to about 0.03 electron. In our tests such counts followed large changes of a gradient, but not always those of about 10%. In a few test crystals an s electron was worth about +3.6 mm/s of shift, and a p electron −0.4."]}, "run_times": {"this_property": ["r²SCAN single point with electric field gradients (10 atoms, 1,792 k-points): 17 s on 16 vCPUs (AMD EPYC).", "r²SCAN single point with electric field gradients (10 atoms, 792 k-points): 51 s on 4 vCPUs (Intel Xeon).", "r²SCAN single point (10 atoms, 384 k-points): 51 s on 4 vCPUs (Intel Xeon).", "Together these used 11 vCPU-minutes."]}}